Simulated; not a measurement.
{"material": "amorphous Al₀.₈Sm₀.₂O₁.₅ on GaN", "family": "amorphous insulators on GaN and silicon carbide", "design": {"channel": "GaN", "host": "Al", "guest": "Sm", "share": 0.2, "nitrogen": 0}, "what": "band alignment of amorphous Al₀.₈Sm₀.₂O₁.₅ on GaN(0001)", "method": "The line-up is the mean of 10 stacks in r²SCAN, and the insulator's edges are the median of 6 vibrating cells in dielectric-dependent PBE0. All were quenched with the learned potential PET-MAD. The channel's edges are HSE06's, with spin–orbit coupling. The code is our DFT code, but for the channel's lattice and spin–orbit shift and the permittivity, which are VASP's. The interfaces are abrupt, with no interlayer. A stack has a gap if r²SCAN gives it over 0.3 eV at its one k-point. The others are averaged in, and the barriers are unsound if they are the majority. VASP is version 6.6.1, in our patched build r9 for the channel, and our patched build r10 for the permittivity. Stacks and cells of the glass are tested by their structures, with limits of our own, and those that fail are left out of the means. A stack fails if no chain of bonds leads through its insulator, if it holds a molecule of N₂, or if it partly crystallised. A cell of the glass fails for either of the last two reasons, and also counts as partly crystallised if neighbouring cations' bond-order vectors q₆ overlap by over 0.5 on average. One with a bond between two anions is also run in r²SCAN on 2×2×2 k-points, and fails unless it has a gap of at least 0.5 eV there. Any that fail several tests are counted under only one. The method's own check against measurements was made without these tests. PET-MAD gives forces in two ways, as the gradient of its energy and by a quicker direct prediction, which needn't agree with it. The glass alone was quenched with the gradient. The stacks, and the glasses in the method's own check against measurements, were quenched with the direct forces. On average, the middles of the stacks' films are 90% as dense as the glass. The optical permittivity is from r²SCAN in VASP.", "check_against_measurements": {"summary": "Barriers for holes were compared with 18 photoemission values from three groups, mostly of simple oxides on GaN. A change of insulator within one group's values was 0.63 eV off, against 1.03 eV for predicting no change, but among the metal oxides alone it was hardly better than predicting no change. Barriers for electrons failed the same check (1.6 eV off, no better than no change), and oxynitrides, the interface's own dipole and the other properties are unchecked.", "properties": {"barrier for holes": {"bar": "missed, with an error in a change of 0.63 eV, where 0.5 was allowed and predicting no change gives 1.03", "least_change_taken_as_resolved": "0.65 eV"}}, "failed": {"barrier for electrons": "an error in a change of 1.63 eV, against a bar of 0.50 and 1.60 for predicting no change"}}, "known_limit": "Against 12 measured cases on GaN and SiC, ten of this method's conduction edges were within about 0.8 eV, as often high as low. MgO's was about 3 eV too low, and that of an oxide of Al and Ti 1.5 eV too high. So a change in the barrier for electrons between insulators was no better than predicting none. Where our DFT code holds a lanthanide's 4f shell in the core, it uses pslibrary's PAW files with an added f projector. That projector was set by agreement with VASP, so a repeat in VASP isn't wholly independent.", "caveats": ["The learned potential treated Sm as Y. DFT has Sm with its 4f shell in the core, so the edges leave out any 4f levels.", "By our own rule, a cell is partly crystallised if its cations' strongest Bragg peak is over half a perfect crystal's. Glassy ones have 0.15 to 0.4 of it, and some lie between.", "The hybrid's gaps of these glasses can miss those of real films by about 2 eV either way. Silica's is 9.9 eV against a measured 8.9 (Afanas'ev and Stesmans, 2000), and MgO's barriers on GaN are 2.3 eV for holes and 0.1 for electrons, against a measured 1.2 and 2.8 (Supardan and colleagues, 2019)."], "against_photoemission": "This very pair wasn't compared. In the check's Al₂O₃ on GaN, the insulator's conduction edge over the channel's valence edge is 0.13 eV above the median of 3 series of measurements (whose values span 0.8 eV), and the barrier for holes is within 0.1 eV of the median of 2 series of measurements (whose values span 0.8 eV). This design may miss by another amount.", "percent_of_stacks_with_a_gap": 100.0, "channel_gap_ev": 3.154, "values": {"electron_barrier_ev": 2.231, "hole_barrier_ev": 1.345, "insulator_gap_ev": 6.73, "density_g_cm3": 4.038, "optical_permittivity": 2.965}, "standard_errors_of_sampling": {"electron_barrier_ev": 0.128, "hole_barrier_ev": 0.135, "insulator_gap_ev": 0.043, "density_g_cm3": 0.011, "optical_permittivity": 0.01}, "tests_of_the_structures": {"stacks": {"calculated": 10, "passed": 10}, "cells_of_the_glass": {"calculated": 6, "passed": 6}}, "definitions": "The barrier for holes is the channel's valence edge less the insulator's, and that for electrons is the insulator's conduction edge less the channel's. By our own rule, the glass's valence edge passes over one filled level for every 20 anions, which in oxides usually puts it 0.2 to 0.7 eV under the highest, and with nitrogen can put it further. Its conduction edge passes over up to as many empty levels that are spread over fewer than ten atoms.", "run_times": ["r²SCAN and HSE06 on the channel's crystal in our DFT code (4 atoms): 11 s on 16 vCPUs (Intel Xeon).", "melt and quench of the insulator on the channel with PET-MAD, 10 runs (302 atoms): 1,147 to 1,619 s each on 16 vCPUs (AMD EPYC, Intel Xeon).", "r²SCAN relaxation of the stack in our DFT code, 10 runs (392 atoms): 365 to 788 s each on 16 vCPUs (AMD EPYC, Intel Xeon).", "melt, quench and vibrations of the glass with PET-MAD, on its energy's gradient, 6 runs (115 atoms): 4,555 to 4,854 s each on 4 vCPUs (AMD EPYC).", "r²SCAN relaxation of the glass in our DFT code, 6 runs (115 atoms): 81 to 290 s each on 16 vCPUs (AMD EPYC, Intel Xeon).", "levels of the glass in our DFT code, once with HSE06 and twice with dielectric-dependent PBE0, 6 runs (115 atoms): 168 to 233 s each on 16 vCPUs (AMD EPYC)."]}